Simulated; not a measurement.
{"formula": "TlBeBr3", "space_group": "C2/m", "property": "Bader charges", "method": {"name": "r²SCAN+rVV10, with Bader's analysis of the density", "program": "our DFT code", "known_error": "In our tests on over 100 crystals, our DFT code's and VASP's mean charges of an element differed by 0.01 e in the median, and by about 0.3 e at most, in perchlorates, where our DFT code's match a calculation with all the electrons."}, "notes": ["A Bader charge is not an oxidation state: in a salt it's usually smaller, and in an alloy it also counts how the atoms share the space.", "Our own script averages the atoms' charges, and gives any maximum of the density on a bond between two like atoms of a non-metal or metalloid to those atoms.", "The values leave out spin–orbit coupling.", "The remaining notes are on the crystal's structure and ground state.", "Without spin–orbit coupling, the gap in r²SCAN+rVV10 of a halide of Tl or Pb is typically about 10% too narrow.", "With spin–orbit coupling a gap in r²SCAN+rVV10 is usually too narrow, so it needn't be nearer the real one than the gap without."], "caution": "The crystal's structure or ground state is in some doubt; see the notes after the results.", "values": {"mean_charges_e": {"Tl": 0.73, "Be": 1.69, "Br": -0.8}, "mean_basin_volumes_Å3": {"Tl": 31.8, "Be": 2.1, "Br": 35.4}}, "structure": {"cell": {"a": 11.22, "b": 9.232, "c": 5.424, "beta": 92.95}, "sites": [["Tl", "4i", 0.1716, 0, 0.7722], ["Be", "4g", 0, 0.3436, 0], ["Br", "4i", 0.3958, 0, 0.2165], ["Br", "8j", 0.1167, 0.2158, 0.2371]], "relaxed_in": "r²SCAN+rVV10", "starting_structure": "a calculated one from the Alexandria database"}, "ground_state": {"method": "r²SCAN+rVV10", "program": "our DFT code", "energy_above_hull_meV_per_atom": 0, "magnetic_order": "none"}, "notes_on_the_results": {"notes": ["The remaining notes are on the crystal's structure and ground state.", "The crystal's strongest bonds, judged by their lengths, formed layers before its relaxation, and now form a three-dimensional network."]}, "run_times": {"this_property": ["Our DFT code, r²SCAN+rVV10 single point with Bader charges (10 atoms, 147 k-points): 8 s on 16 vCPUs (Intel Xeon)."]}}